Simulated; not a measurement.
{"formula": "Ta2CuZn3", "space_group": "P6_3/mmc", "property": "plasma frequency and Fermi velocity", "method": {"name": "r²SCAN", "program": "The DFT code and BoltzTraP2 26.3.1", "known_error": "In our tests on 28 metals, its plasma frequencies missed the measured ones by 13% in the median and were mostly too high, most of all in the magnets Fe and FeSn, at 1.7 and 2.6 times the measured."}, "notes": ["BoltzTraP2 interpolated the bands from 630 irreducible k-points. The sums over the Fermi surface are at 300 K, without spin–orbit coupling. The plasma frequency is Drude's, unscreened. All electrons are taken to have one mean free path λ, which isn't calculated. Correlations that make electrons heavier are left out.", "These are the figures of the magnetic order that is given, and can change much with that order."], "caution": "The crystal's structure or ground state is in some doubt; see the notes after the results.", "values": {"plasma_frequency_eV": 3.41, "rms_fermi_velocity_1e5_m_per_s": 2.79, "resistivity_times_mean_free_path_1e-16_ohm_m2": 13.4, "lowest_plasma_frequency_eV": 3.36, "highest_plasma_frequency_eV": 3.51, "resistivity_times_mean_free_path_along_best_axis_1e-16_ohm_m2": 12.0, "resistivity_times_mean_free_path_along_worst_axis_1e-16_ohm_m2": 14.2, "spin_polarisation_of_current_percent": -4}, "structure": {"cell": {"a": 4.991, "c": 7.94}, "sites": [["Ta", "4f", "1/3", "2/3", 0.0665], ["Cu", "2a", 0, 0, 0], ["Zn", "6h", 0.8298, 0.6596, 0.25]], "relaxed_in": "r²SCAN", "starting_structure": "a calculated one from the Alexandria database"}, "ground_state": {"method": "r²SCAN", "program": "dft", "energy_above_hull_meV_per_atom": 40, "magnetic_order": "ferromagnetic", "kind_of_order_is_decided_in_this_method": false}, "notes_on_the_results": {"notes": ["The plasma frequency is 3.36 eV in the ab plane and 3.51 along c, with a root mean square of 3.41.", "The resistivity times λ is 14.2 × 10⁻¹⁶ Ω m² in the ab plane and 12.0 along c, with a harmonic mean of 13.4.", "The mean plasma frequency is 2.36 eV for the majority spin and 2.46 eV for the minority spin, which add in squares. In these sums the two spins have 0.23 and 0.58 states per eV and atom, with root-mean-square velocities of 3.61 and 2.38 × 10⁵ m/s. With one relaxation time, the current's spin polarisation is 4%, in favour of the minority spin.", "The remaining notes are on the crystal's structure and ground state.", "The magnetic order is undecided, since the lowest states are too close to rank with confidence. DFT often gives a metal weak moments that the real one lacks, so this one's may not be real."]}, "run_times": {"this_property": ["r²SCAN single point with band energies, 7 runs (12 atoms, 700 k-points, spin-polarised): from 18 s (bands at 56 k-points) to 2.9 min (bands at 320 k-points) on 16 vCPUs, summing to 6.0 min.", "BoltzTraP2, band interpolation and Boltzmann transport, 4 runs (12 atoms, 18 bands): from 7 s (56 irreducible k-points) to 11 s (630 irreducible k-points) on 4 vCPUs (AMD EPYC), summing to 35 s.", "Together these used 98 vCPU-minutes."]}}